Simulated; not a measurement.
{"formula": "TaV2Ga2", "space_group": "C2/m", "property": "electric field gradients and quadrupole couplings", "method": {"name": "r²SCAN", "program": "dft", "known_error": "In our tests on 74 crystals, 83 quadrupole couplings of various elements lay typically 10% from the measured ones, and within 25% four times in five, though small ones can be far off."}, "notes": ["The gradients are for atoms at rest. Vzz is the tensor's principal value of largest size. A coupling is the size of eQVzz/h, for the isotope's tabulated quadrupole moment Q (Stone, IAEA, INDC(NDS)-0833, 2021).", "Spin–orbit coupling is left out, which can move the gradients at and beside Ta. In our tests it moved some heavy elements' by next to nothing, and Bi's in Bi₂Se₃ by over half."], "caution": "Some of these results are doubtful; see the notes after them.", "structure": {"cell": {"a": 8.975, "b": 3.417, "c": 6.569, "beta": 132.66}, "sites": [["Ta", "2a", 0, 0, 0], ["V", "4i", 0.4001, 0, 0.6133], ["Ga", "4i", 0.1853, 0, 0.7724]], "relaxed_in": "r²SCAN", "starting_structure": "a calculated one from the Alexandria database"}, "values": {"sites": {"Ta": {"Vzz_1e21_V_per_m2": 25.5, "asymmetry": 0.59, "isotope": "181Ta", "quadrupole_coupling_size_MHz": 1954, "highest_NQR_line_MHz": 403}, "V": {"Vzz_1e21_V_per_m2": -1.46, "asymmetry": 0.46, "isotope": "51V", "quadrupole_coupling_size_MHz": 1.83, "highest_NQR_line_MHz": 0.384}, "Ga": {"Vzz_1e21_V_per_m2": -7.36, "asymmetry": 0.72, "Vzz_axis": "at 43° to its shortest bond (to V)", "isotope": "69Ga", "quadrupole_coupling_size_MHz": 30.4, "highest_NQR_line_MHz": 16.5}}}, "ground_state": {"method": "r²SCAN", "program": "dft", "energy_above_hull_meV_per_atom": 101, "magnetic_order": "none"}, "notes_on_the_results": {"notes": ["By Löwdin's projections, Ga's p orbital along the axis of Vzz holds 0.95 electrons, and the two across it 0.78 each on average. These counts move charge from anions to cations, so they compare only between sites with like neighbours, and to about 0.03 electron. In our tests an imbalance of under 0.2 electron followed the gradient poorly.", "At Ta and V, a coarser mesh of k-points may change the gradient by up to a quarter, or by 0.04 × 10²¹ V/m² where it is small."]}, "run_times": {"this_property": ["r²SCAN single point with electric field gradients, 2 runs (5 atoms): 16 s (2,560 k-points) and 24 s (5,616 k-points) on 16 vCPUs (Intel Xeon).", "r²SCAN single point (5 atoms, 1,296 k-points): 28 s on 4 vCPUs (Intel Xeon).", "Together these used 13 vCPU-minutes."]}}